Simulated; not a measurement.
{"formula": "Rb3Sc2US6", "space_group": "C2/m", "property": "relaxed structure and formation energy", "method": {"name": "r²SCAN+rVV10", "program": "dft", "known_error": "On compounds of Pa to Cm in our tests, with or without rVV10, it missed over 50 measured formation enthalpies by 0.07 to 0.08 eV per atom and 147 volumes by 2.2% on average. Its competing phases and elements may have used any of our builds. Put on one zero, their energies agreed within 0.13 meV per atom in nine of ten, but about one magnetic run in fifty ended in another state."}, "notes": ["A learned potential took the relaxation's first steps, and DFT finished it. No distortion of lower symmetry was looked for, except any that an order of spins or orbitals brings, so the crystal may be unstable against one.", "The values with spin–orbit coupling rest on a further run, with no atom moved and the spins started along c. All the others leave it out. With Pa to Cm we haven't tested the coupling's effect on the formation energy against measurement, and it can differ much between functionals and between programs.", "The hull is built from a list of measured and predicted phases of these elements, in the same method. Most of those were relaxed by a learned potential and then loosely by DFT, which in a few left the potential's cell as it was.", "In our tests the cohesive energies of 22 transition metals missed by 0.4 eV per atom on average, and a compound carries its elements' errors in proportion.", "In our tests the cohesive energies of Th to Cm missed by up to 1 eV per atom.", "A label such as Rb1 counts that element's sites, in the structure's order.", "The formation energy is relative to bcc Rb, hcp Sc (ferromagnetic in r²SCAN+rVV10, unlike the real metal; the moments lower that metal by about 40 meV per Sc atom), α-U and orthorhombic S₈.", "Our list of phases has no other structure of this formula, so none was compared.", "A partly filled 5f shell has several states in r²SCAN, and a calculation can end in one that is up to 0.1 eV per atom above the lowest, with another gap and another ranking of the magnetic orders.", "The moments on uranium are the spins alone, without the orbital moment, which opposes the spin and is usually as large or larger. The real moments on uranium, and their order, may be quite different, or they may vanish.", "Uranium has no stable isotope, so this crystal is radioactive.", "r²SCAN+rVV10 can choose the wrong magnetic order, or give one to a crystal that really has none."], "caution": "Some of these results are doubtful; see the notes after them.", "structure": {"cell": {"a": 6.832, "b": 11.832, "c": 7.923, "beta": 106.74}, "sites": [["Rb", "2a", 0, 0, 0], ["Rb", "4g", 0, 0.3363, 0], ["Sc", "4h", 0, 0.1669, 0.5], ["U", "2d", 0, 0.5, 0.5], ["S", "4i", 0.2118, 0, 0.688], ["S", "8j", 0.2386, 0.3245, 0.6892]], "relaxed_in": "r²SCAN+rVV10", "before_relaxation": {"source": "a calculated one from the Alexandria database", "space_group": "C2/m", "cell": {"a": 6.844, "b": 11.855, "c": 7.986, "beta": 106.6}, "sites": [["Rb", "2a", 0, 0, 0], ["Rb", "4g", 0, 0.3338, 0], ["Sc", "4h", 0, 0.1667, 0.5], ["U", "2d", 0, 0.5, 0.5], ["S", "4i", 0.2179, 0, 0.6864], ["S", "8j", 0.2343, 0.3279, 0.6865]]}}, "values": {"formation_energy_eV_per_atom": -1.921, "energy_above_hull_meV_per_atom": 13, "cohesive_energy_eV_per_atom": 4.87, "band_gap_eV": 0.06, "gap_is_direct": false, "least_direct_gap_eV": 0.11, "density_g_per_cm3": 4.21, "volume_Å3_per_atom": 25.55, "magnetic_order": "ferromagnetic", "kind_of_order_is_decided_in_this_method": false, "net_moment_μB_per_formula_unit": 3.0, "formation_energy_with_spin_orbit_eV_per_atom": -1.913, "band_gap_with_spin_orbit_eV": 0.0, "dimensions_of_bonding": 3, "is_polar": false, "nearest_neighbours_Å": {"Sc–S": 2.64, "U–S": 2.79, "Rb–S": 3.2}, "neighbours": {"Rb1": "6 S (2 at 3.20 and 4 at 3.32 Å)", "Rb2": "6 S (2 at 3.22, 2 at 3.31 and 2 at 3.32 Å)", "Sc": "6 S at 2.64 Å [ScS₆ octahedron, angles 83 to 93°]", "U": "6 S at 2.79 Å [US₆ octahedron, angles 84 to 96°]", "S1": "2 Sc at 2.64 Å, 1 U at 2.79 Å and 3 Rb (1 at 3.20 and 2 at 3.31 Å)", "S2": "2 Sc at 2.64 Å, 1 U at 2.79 Å and 3 Rb (1 at 3.22 and 2 at 3.32 Å)"}, "shortest_distances_of_other_pairs_Å": {"Rb–Rb": 3.87, "Sc–U": 3.94, "Sc–Sc": 3.94}, "lowest_mixture_of_other_formulas": [{"formula": "RbScS2", "space_group": "R-3m", "share_of_atoms": 0.667, "formation_energy_eV_per_atom": -2.024}, {"formula": "RbUS2", "space_group": "R-3m", "share_of_atoms": 0.333, "formation_energy_eV_per_atom": -1.752, "structure_is_from": "Alexandria"}], "energy_above_that_mixture_meV_per_atom": 13}, "notes_on_the_results": {"notes": ["Through its 6 S, Sc shares edges with 3 Sc and 3 U. Through its 6 S, U shares edges with 6 Sc. That count leaves out Rb.", "The magnetic order is undecided, since the lowest states are too close to rank with confidence.", "The band gap is indirect, from Γ to the zone-boundary point k = (0, 1, 0). Both edges of the gap belong to the majority spin. The least direct gap within one spin lies at the zone-boundary point k = (0, 1, 0). r²SCAN puts the filled 5f levels of uranium too high and the empty ones too low, so the real gap may be much wider than r²SCAN's. Here k is in the reciprocal axes of the conventional cell.", "With spin–orbit coupling it has no gap, as the valence and conduction bands, of both spins together, overlap by at least 0.07 eV."]}, "run_times": {"relaxation_and_ground_state": ["The learned potential PET-OMat, first guess at the structure, which DFT may not use (12 atoms): 8 s on 4 vCPUs (AMD EPYC).", "r²SCAN+rVV10 single point, 2 runs (12 atoms): 19 s (100 k-points, light settings) and 89 s (32 k-points, spin-polarised) on 4 vCPUs (Intel Xeon).", "r²SCAN+rVV10 single point, 11 runs (spin-polarised): from 15 s (12 atoms, 100 k-points, light settings) to 2.9 min (24 atoms, 64 k-points, light settings) on 16 vCPUs (Intel Xeon), summing to 12 min.", "r²SCAN+rVV10 relaxation, 2 runs (spin-polarised): 5.3 min (12 atoms, 180 k-points, 6 steps) and 8.6 min (48 atoms, 18 k-points, 4 steps) on 16 vCPUs (Intel Xeon).", "r²SCAN+rVV10 single point, 4 runs (spin-polarised): from 39 s (24 atoms, 60 k-points, light settings) to 11 min (48 atoms, 120 k-points) on 16 vCPUs (Intel Xeon), summing to 14 min.", "r²SCAN+rVV10 single point with band energies, 3 runs (12 atoms, spin-polarised): from 27 s (100 k-points, bands at 15 k-points) to 1.9 min (480 k-points, bands at 226 k-points) on 16 vCPUs (Intel Xeon), summing to 3.4 min.", "r²SCAN+rVV10+SOC single point with band energies (12 atoms, 100 k-points, bands at 15 k-points): 20 min on 16 vCPUs (Intel Xeon).", "Together these used 17 vCPU-hours."]}}